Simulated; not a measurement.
{"formula": "V5Ir", "space_group": "Cmmm", "property": "plasma frequency and Fermi velocity", "method": {"name": "r²SCAN", "program": "The DFT code and BoltzTraP2 26.3.1", "known_error": "In our tests on 28 metals, its plasma frequencies missed the measured ones by 13% in the median and were mostly too high, most of all in the magnets Fe and FeSn, at 1.7 and 2.6 times the measured."}, "notes": ["BoltzTraP2 interpolated the bands from 2926 irreducible k-points. The sums over the Fermi surface are at 300 K, without spin–orbit coupling. The plasma frequency is Drude's, unscreened. All electrons are taken to have one mean free path λ, which isn't calculated. Correlations that make electrons heavier are left out."], "values": {"plasma_frequency_eV": 5.2, "rms_fermi_velocity_1e5_m_per_s": 4.54, "resistivity_times_mean_free_path_1e-16_ohm_m2": 8.82, "lowest_plasma_frequency_eV": 4.79, "highest_plasma_frequency_eV": 5.59, "resistivity_times_mean_free_path_along_best_axis_1e-16_ohm_m2": 7.53, "resistivity_times_mean_free_path_along_worst_axis_1e-16_ohm_m2": 10.5}, "structure": {"cell": {"a": 4.297, "b": 12.512, "c": 2.956}, "sites": [["V", "2a", 0, 0, 0], ["V", "4i", 0, 0.3294, 0], ["V", "4j", 0, 0.1658, 0.5], ["Ir", "2c", 0.5, 0, 0.5]], "relaxed_in": "r²SCAN", "starting_structure": "a calculated one from the Alexandria database"}, "ground_state": {"method": "r²SCAN", "program": "dft", "energy_above_hull_meV_per_atom": 40, "magnetic_order": "none"}, "notes_on_the_results": {"notes": ["The plasma frequency is 5.59 eV along c, 5.19 along a and 4.79 along b, with a root mean square of 5.20.", "The resistivity times λ is 7.53 × 10⁻¹⁶ Ω m² along c, 8.92 along a and 10.5 along b, with a harmonic mean of 8.82."]}, "run_times": {"this_property": ["r²SCAN single point with band energies, 4 runs (6 atoms, 560 k-points): from 11 s to 15 s (both of those: bands at 320 k-points) on 4 vCPUs (AMD EPYC), summing to 52 s.", "r²SCAN single point with band energies, 4 runs (6 atoms, 560 k-points): from 8 s (bands at 432 k-points) to 15 s (bands at 1,463 k-points) on 16 vCPUs (AMD EPYC), summing to 47 s.", "BoltzTraP2, band interpolation and Boltzmann transport, 4 runs (6 atoms, 8 bands): from 6 s (161 irreducible k-points) to 46 s (2,926 irreducible k-points) on 4 vCPUs (Intel Xeon), summing to 67 s.", "Together these used 20 vCPU-minutes."]}}